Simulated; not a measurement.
{"formula": "Cs2KCu2Cl6", "space_group": "C2/m", "property": "relaxed structure and formation energy", "method": {"name": "r²SCAN+rVV10", "program": "dft"}, "notes": ["The hull is built from a list of measured and predicted phases of these elements, in the same method. Most of those were relaxed by a learned potential and then loosely by DFT, which in a few left the potential's cell as it was.", "In our tests the cohesive energies of 22 transition metals missed by 0.4 eV per atom on average, and a compound carries its elements' errors in proportion.", "The states at the Fermi level are averaged over about 0.1 eV.", "A label such as Cl1 counts that element's sites, in the structure's order.", "The formation energy is relative to bcc Cs, bcc K, fcc Cu and Cl₂ molecules.", "Our list of phases has no other structure of this formula, so none was compared.", "r²SCAN binds monovalent Cu in halides too weakly against divalent Cu and the metal, by 0.3 to 0.5 eV for each Cu atom in our tests against measurement. So it makes the real CuCl, CuBr and CuI unstable, and halides with less Cu too stable.", "Without a U, r²SCAN+rVV10 can turn an insulating oxide or halide with moments into a metal.", "r²SCAN+rVV10 can give a metal moments that are too large, or that the real one lacks, and can choose the wrong order."], "caution": "Some of these results are doubtful; see the notes after them.", "structure": {"cell": {"a": 13.093, "b": 7.253, "c": 8.104, "beta": 117.42}, "sites": [["Cs", "4i", 0.2202, 0, 0.7121], ["K", "2a", 0, 0, 0], ["Cu", "4i", 0.4475, 0, 0.3001], ["Cl", "4i", 0.2602, 0, 0.1792], ["Cl", "8j", 0.0519, 0.2561, 0.3223]], "relaxed_in": "r²SCAN+rVV10", "before_relaxation": {"source": "a calculated one from the Alexandria database", "space_group": "C2/m", "cell": {"a": 13.274, "b": 7.336, "c": 8.876, "beta": 116.9}, "sites": [["Cs", "4i", 0.2047, 0, 0.6924], ["K", "2a", 0, 0, 0], ["Cu", "4i", 0.4477, 0, 0.2505], ["Cl", "4i", 0.2634, 0, 0.1311], ["Cl", "8j", 0.0567, 0.2555, 0.311]]}}, "values": {"formation_energy_eV_per_atom": -1.595, "energy_above_hull_meV_per_atom": 49, "cohesive_energy_eV_per_atom": 3.29, "band_gap_eV": 0.0, "states_at_fermi_level_per_eV_per_atom": 0.62, "unenhanced_sommerfeld_coefficient_mJ_per_K2_per_mol_of_atoms": 1.47, "density_g_per_cm3": 3.13, "volume_Å3_per_atom": 31.05, "magnetic_order": "ferromagnetic", "kind_of_order_is_decided_in_this_method": false, "net_moment_μB_per_formula_unit": 1.0, "dimensions_of_bonding": 3, "is_polar": false, "nearest_neighbours_Å": {"Cu–Cl": 2.18, "K–Cl": 3.02, "Cs–Cl": 3.45}, "neighbours": {"Cs": "9 Cl at 3.45 to 3.91 Å [1 more Cl at 4.58 Å]", "K": "6 Cl (4 at 3.02 and 2 at 3.03 Å) [KCl₆ octahedron, angles 76 to 104°]", "Cu": "3 Cl (1 at 2.18 and 2 at 2.19 Å) and 1 Cu at 2.88 Å [CuCl₃, with angles of 108 and 124°]", "Cl1": "1 Cu at 2.18 Å, 1 K at 3.03 Å and 3 Cs (1 at 3.57 and 2 at 3.71 Å)", "Cl2": "1 Cu at 2.19 Å, 1 K at 3.02 Å and 3 Cs (1 at 3.45, 1 at 3.59 and 1 at 3.91 Å)"}, "lowest_mixture_of_other_formulas": [{"formula": "Cs3Cu3Cl8", "space_group": "C2/c", "share_of_atoms": 0.764, "formation_energy_eV_per_atom": -1.496, "structure_is_by_analogy": true}, {"formula": "KCl", "space_group": "Fm-3m", "share_of_atoms": 0.182, "formation_energy_eV_per_atom": -2.288, "structure_is_from": "the Materials Project"}, {"formula": "CsCl", "space_group": "Pm-3m", "share_of_atoms": 0.036, "formation_energy_eV_per_atom": -2.341, "structure_is_from": "the Materials Project"}, {"formula": "Cu", "share_of_atoms": 0.018}], "energy_above_that_mixture_meV_per_atom": 49}, "notes_on_the_results": {"notes": ["DFT reaches this structure both by itself and after a learned potential has taken the relaxation's first steps. No distortion of lower symmetry was looked for, except any that an order of spins or orbitals brings, so the crystal may be unstable against one.", "The crystal's relaxation moved far from the starting structure.", "The magnetic order is undecided, since the lowest states are too close to rank with confidence.", "Its Fermi level lies about 0.2 eV above a gap of about 0.5 eV, with 1 electron between them for every 11 atoms, and about 0.2 eV below a gap of about 3.3 eV, with 1 hole between them for every 11 atoms."], "on_the_method": {"known_error": "On compounds with a large volume per atom in our tests, it missed measured formation enthalpies by 0.06 eV per atom and volumes by 1.7% on average. Its competing phases and elements may have used any of our builds. Put on one zero, their energies agreed within 0.13 meV per atom in nine of ten, but about one magnetic run in fifty ended in another state."}}, "run_times": {"relaxation_and_ground_state": ["The learned potential PET-MAD, first guess at the structure, which DFT may not use (11 atoms): 11 s on 4 vCPUs (AMD EPYC).", "r²SCAN+rVV10 single point, 3 runs (11 atoms): from 25 s (3×3×3 k-mesh, spin-polarised) to 27 s (96 k-points, light settings) on 4 vCPUs (Intel Xeon), summing to 78 s.", "r²SCAN+rVV10 single point, 28 runs (spin-polarised): from 6 s (11 atoms, 100 k-points, light settings) to 2.7 min (44 atoms, 72 k-points) on 16 vCPUs, summing to 11 min.", "r²SCAN+rVV10 relaxation, 4 runs (11 atoms, spin-polarised): from 8 s (48 k-points, 2 steps) to 26 s (120 k-points, 8 steps) on 16 vCPUs, summing to 68 s.", "r²SCAN+rVV10 single point with band energies, 2 runs (11 atoms, 288 k-points, spin-polarised): 40 s (bands at 198 k-points) and 43 s (bands at 10 k-points) on 16 vCPUs (Intel Xeon).", "Together these used 3.8 vCPU-hours."]}}